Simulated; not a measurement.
{"formula": "Ta3Mo2Ir", "space_group": "P4/mmm", "property": "electric field gradients and quadrupole couplings", "method": {"name": "r²SCAN", "program": "dft", "known_error": "These runs use's own PAW data, which differ from the ground state's."}, "notes": ["The gradients are for atoms at rest. Vzz is the tensor's principal value of largest size. A coupling is the size of eQVzz/h, for the isotope's tabulated quadrupole moment Q (Stone, IAEA, INDC(NDS)-0833, 2021). A site's number counts its element's sites in the structure's order.", "Spin–orbit coupling is left out, which can move the gradients at and beside Ta and Ir. In our tests it moved some heavy elements' by next to nothing, and Bi's in Bi₂Se₃ by over half."], "caution": "Some of these results are doubtful; see the notes after them.", "values": {"sites": {"Ta1": {"Vzz_1e21_V_per_m2": -2.98, "asymmetry": 0.0, "isotope": "181Ta", "quadrupole_coupling_size_MHz": 228, "highest_NQR_line_MHz": 48.9}, "Ta2": {"Vzz_1e21_V_per_m2": 4.6, "asymmetry": 0.0, "isotope": "181Ta", "quadrupole_coupling_size_MHz": 353, "highest_NQR_line_MHz": 75.6}, "Mo": {"Vzz_1e21_V_per_m2": 3.76, "asymmetry": 0.0, "isotope": "95Mo", "quadrupole_coupling_size_MHz": 2.0, "highest_NQR_line_MHz": 0.6}, "Ir": {"Vzz_1e21_V_per_m2": -27.3, "asymmetry": 0.0, "Vzz_axis": "along c", "isotope": "191Ir", "quadrupole_coupling_size_MHz": 539, "highest_NQR_line_MHz": 270}}}, "structure": {"cell": {"a": 3.222, "c": 9.535}, "sites": [["Ta", "1a", 0, 0, 0], ["Ta", "2g", 0, 0, 0.3311], ["Mo", "2h", 0.5, 0.5, 0.1708], ["Ir", "1d", 0.5, 0.5, 0.5]], "relaxed_in": "r²SCAN", "starting_structure": "a calculated one from the Alexandria database"}, "ground_state": {"method": "r²SCAN", "program": "dft", "energy_above_hull_meV_per_atom": 60, "magnetic_order": "none"}, "notes_on_the_results": {"notes": ["By Löwdin's projections in the DFT code, Ir's d orbitals hold 7.94 electrons, and dxy + dx²−y² − (dxz + dyz)/2 − dz² is +0.04, with z along the axis of Vzz. These counts move charge from anions to cations, so they compare only between sites with like neighbours, and to about 0.03 electron. A positive imbalance makes Vzz more positive, but uneven p orbitals, which aren't counted, often outweigh it.", "The gradient at Ir is less sure than the known error says.", "At Ta1, Ta2 and Mo, a coarser mesh of k-points may change the gradient by up to a quarter, or by 0.04 × 10²¹ V/m² where it is small.", "The remaining notes are on the crystal's structure and ground state.", "The crystal lies 60 meV per atom above another structure of this formula, one built by analogy with a form of Ta₃Mo₂Al, in space group Cmmm."]}, "run_times": {"this_property": ["r²SCAN single point with electric field gradients (6 atoms, 3,888 k-points): 2.0 min on 4 vCPUs (Intel Xeon).", "r²SCAN single point with electric field gradients on a coarser k-mesh as a check (6 atoms, 1,960 k-points): 39 s on 4 vCPUs (Intel Xeon).", "r²SCAN single point (6 atoms, 864 k-points): 7 s on 4 vCPUs (AMD EPYC).", "Together these used 11 vCPU-minutes."]}}